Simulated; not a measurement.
{"formula": "Pd14CuSn", "space_group": "Amm2", "property": "Mössbauer parameters", "of": {"nucleus": "119Sn"}, "method": {"name": "r²SCAN", "program": "dft", "known_error": "In our tests its isomer shifts missed 27 measured ones by 0.12 mm/s on average, and its splittings were typically a quarter off, and too large for tin(II)."}, "notes": ["The parameters are for atoms at rest. Velocities are for the γ ray of 23.87 keV. The splitting has the sign of eQVzz, for the excited level's tabulated quadrupole moment Q of −132 mb (Stone, IAEA, INDC(NDS)-0833, 2021).", "The hyperfine field rests on the calculated magnetic order, leaves out its orbital and dipolar parts, and isn't given as a value. At Sb in Pd₂MnSb it was 15% too large (Phys. Rev. C 13, OSTI 7362589).", "The isomer shift is against CaSnO₃ or SnO₂, from the density at the nucleus by a straight line that is fitted to the measured shifts of 27 sites. How well it ranks similar crystals hasn't been tested.", "Spin–orbit coupling is left out, which can move the gradients at and beside Sn. In our tests it moved some heavy elements' by next to nothing, and Bi's in Bi₂Se₃ by over half.", "The gradients are those of the magnetic state, whose order, uneven filling of the orbitals or slight distortion can give a site a gradient or an asymmetry that the structure's symmetry forbids.", "Where the asymmetry is near 1, the signs and Vzz's axis say little."], "caution": "The crystal's structure or ground state is in some doubt; see the notes after the results.", "values": {"sites": {"Sn": {"isomer_shift_mm_per_s": 1.46, "quadrupole_splitting_mm_per_s": -0.35, "Vzz_1e21_V_per_m2": 3.82, "asymmetry": 0.83, "Vzz_axis": "along b (towards a neighbouring Cu)", "contact_hyperfine_field_T": null}}}, "structure": {"cell": {"a": 9.058, "b": 5.582, "c": 9.516}, "sites": [["Pd", "2a", 0, 0, 0.0005], ["Pd", "2a", 0, 0, 0.5], ["Pd", "4c", 0.2481, 0, 0.6698], ["Pd", "4c", 0.251, 0, 0.171], ["Pd", "4d", 0, 0.249, 0.2509], ["Pd", "4e", 0.5, 0.2501, 0.5942], ["Pd", "8f", 0.2552, 0.2477, 0.4192], ["Cu", "2b", 0.5, 0, 0.3411], ["Sn", "2b", 0.5, 0, 0.8419]], "relaxed_in": "r²SCAN", "starting_structure": "a calculated one from the Alexandria database"}, "ground_state": {"method": "r²SCAN", "program": "dft", "energy_above_hull_meV_per_atom": 32, "magnetic_order": "ferromagnetic", "kind_of_order_is_decided_in_this_method": false}, "notes_on_the_results": {"notes": ["At Sn the calculation gives a contact hyperfine field of +3.5 T, counted as positive along the crystal's net spin moment.", "By Löwdin's projections, Sn's valence shell holds 1.33 s and 2.63 p electrons, of which the p orbital along the axis of Vzz holds 0.88 electrons, and the two across it 0.87 each on average. These counts move charge from anions to cations, so they compare only between sites with like neighbours, and to about 0.03 electron. In our tests an imbalance of under 0.2 electron followed the gradient poorly. In a few test crystals an s electron was worth about +3.6 mm/s of shift, and a p electron −0.4.", "The remaining notes are on the crystal's structure and ground state.", "The magnetic order is undecided, since the lowest states are too close to rank with confidence. DFT often gives a metal weak moments that the real one lacks, so this one's may not be real."]}, "run_times": {"this_property": ["r²SCAN single point with electric field gradients, 2 runs (16 atoms, spin-polarised): 1.9 min (360 k-points) and 4.4 min (864 k-points) on 16 vCPUs (Intel Xeon).", "r²SCAN single point (16 atoms, 960 k-points, spin-polarised): 7.2 min on 16 vCPUs (Intel Xeon).", "Together these used 3.6 vCPU-hours."]}}